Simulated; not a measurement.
{"formula": "Cr2FeIr9", "space_group": "P4/mmm", "property": "orbital make-up of the electronic states", "method": {"name": "r²SCAN, with Löwdin's projections of the states", "program": "our DFT code", "known_error": "In our tests on 61 crystals, our DFT code and VASP agreed within 0.05 eV on a centre and 1 point on a share nine times in ten, but another choice of orbitals often changes a share by 10 to 60% of itself, and typically moves a centre by 0.1 eV, or by 0.3 for an early metal's d and 0.7 for a metal's p."}, "notes": ["Our DFT code projects the states on free atoms' orbitals, made orthogonal by Löwdin's method, and our own script averages over energy, so counts and shares are approximate.", "A shell's centre is the mean energy of the middle 80% of its filled states, over all its element's atoms, and its marks are the means around their 10% and 90% points. Its count includes its share of the bonds, so a formally empty shell has one too.", "Energies are from the Fermi level, and states are counted down to −12 eV, or −17 for Cr 3d. A shell may have gaps between its marks, so its centre is a mean and needn't be a level. Weight in a distant band can pull a mark far out, and the centre too.", "Densities of states are of both spins, and are converged to about 5%, except beside narrow peaks and in dips. Those at the Fermi level are averaged over about 0.1 eV, so beside a steep edge they take in its tail.", "The rest of the states lies in shells that aren't named, such as most elements' outer s, or in no orbital, as between the atoms. Most metals' empty p shells aren't projected on, so their neighbours' counts and shares take in part of that weight.", "These states are calculated without spin–orbit coupling, which would split Ir 5d.", "The remaining notes are on the crystal's structure and ground state.", "r²SCAN puts the magnetic metals Cr, Fe and Co too low in energy beside many of their compounds, so one that has been made can seem unstable, most of all where that element is among its competing phases.", "r²SCAN can give a metal moments that are too large, or that the real one lacks, and can choose the wrong order."], "caution": "The crystal's structure or ground state is in some doubt; see the notes after the results.", "structure": {"cell": {"a": 3.805, "c": 11.411}, "sites": [["Cr", "2g", 0, 0, 0.3311], ["Fe", "1a", 0, 0, 0], ["Ir", "1c", 0.5, 0.5, 0], ["Ir", "2e", 0, 0.5, 0.5], ["Ir", "2h", 0.5, 0.5, 0.3344], ["Ir", "4i", 0, 0.5, 0.1682]], "relaxed_in": "r²SCAN", "starting_structure": "a calculated one from the Alexandria database"}, "values": {"filled_shells": {"Cr 3d": {"electrons_per_atom": 5.0, "centre_eV": -2.55, "lower_mark_eV": -5.8, "upper_mark_eV": -0.7}, "Fe 3d": {"electrons_per_atom": 6.5, "centre_eV": -3.76, "lower_mark_eV": -6.0, "upper_mark_eV": -1.1}, "Ir 5d": {"electrons_per_atom": 7.9, "centre_eV": -3.7, "lower_mark_eV": -6.4, "upper_mark_eV": -0.9}}, "states_at_the_fermi_level_per_eV_per_atom": 0.74, "mean_states_per_eV_per_atom_in_ranges_from_the_fermi_level": {"−1.5 to 0 eV": 1.01, "−0.3 to 0 eV": 0.72, "0 to 0.3 eV": 0.71, "0 to 1.5 eV": 0.92}, "shares_at_the_fermi_level_percent": {"Ir 5d": 71, "Cr 3d": 16, "Fe 3d": 5, "the rest": 7}, "states_at_the_fermi_level_per_eV_per_atom_of_its_element": {"Cr 3d": 0.71, "Fe 3d": 0.47, "Ir 5d": 0.71}}, "ground_state": {"method": "r²SCAN", "program": "our DFT code", "energy_above_hull_meV_per_atom": 18, "magnetic_order": "ferromagnetic", "kind_of_order_is_decided_in_this_method": false}, "notes_on_the_results": {"notes": ["Within 1.5 eV of the Fermi level the density of states, per eV and atom and averaged over about 0.1 eV, is highest (1.35) at −1.35 eV. Within 1.5 eV of the Fermi level it is lowest (0.68) at +0.15 eV.", "The remaining notes are on the crystal's structure and ground state.", "The magnetic order is undecided, since the lowest states are too close to rank with confidence."]}, "run_times": {"this_property": ["Our DFT code, r²SCAN single point with density of states (12 atoms, 243 k-points, 1,734-point k-mesh for the density of states, spin-polarised): 37 s on 16 vCPUs (AMD EPYC)."]}}